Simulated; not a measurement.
{"formula": "Be2SeS", "space_group": "I-42d", "property": "point defect", "of": {"defect": "interstitial S"}, "method": {"name": "HSE06 supercell at one k-point, with the atoms held where r²SCAN left them after a search in PBEsol, and corrected for its size", "program": "VASP 6.6.1, with our DFT code for the band gap and the permittivities, and pydefect 0.10.1 for the correction"}, "notes": ["VASP then ran HSE06 on six of the defect's structures and on the perfect cell, with the atoms held. Those are the states that were stable in r²SCAN or might become so, and the hybrid hasn't tested any other charge. The valence-band top is the perfect cell's highest level, moved by r²SCAN's step from its k-point to the true top, and the gap of 3.7 eV is HSE06's by our DFT code.", "Only its likeliest places were calculated, so a lower one may have been missed. Only the nearest neighbours are listed, so longer bonds may be left out.", "The remaining notes are on the crystal's structure and ground state.", "The gap in r²SCAN is typically 20 to 30% too narrow, by our tests."], "caution": "Some of these results are doubtful; see the notes after them.", "structure": {"cell": {"a": 5.015, "c": 10.022}, "sites": [["Be", "8d", 0.268, 0.25, 0.125], ["Se", "4a", 0, 0, 0], ["S", "4b", 0, 0, 0.5]], "relaxed_in": "r²SCAN", "starting_structure": "a calculated one from the Alexandria database"}, "values": {"host_band_gap_eV": 3.7, "stable_charges": [2, 0, -2], "further_charges_may_be_stable": true, "transition_levels": [{"charges": "+2/0", "above_valence_band_eV": 0.43, "below_conduction_band_eV": 3.27}, {"charges": "0/-2", "above_valence_band_eV": 3.41, "below_conduction_band_eV": 0.29}]}, "ground_state": {"method": "r²SCAN", "program": "our DFT code", "energy_above_hull_meV_per_atom": 10, "magnetic_order": "none"}, "notes_on_the_results": {"notes": ["Charges from +2 to −2 were calculated, in a supercell of 64 atoms whose images lie 10.0 Å apart. There, at one mean-value k-point, away from Γ, VASP relaxed 16 defect structures with PBEsol, and then, with r²SCAN, the best at each charge that the defect held. A relaxation stops, often at its first step in the second functional, once it is predicted to gain under 4 meV more in the first or 8 meV in the second, and that gain is counted. One that runs out of steps may have up to 50 meV left. The size correction (after Kumagai and Oba) uses a static permittivity of 7.3.", "As the Fermi level rises through the gap, the defect's charge goes from +2 to 0, then −2. (+2/0) lies 0.43 eV above the valence-band top and 3.27 eV below the conduction-band bottom. It takes more than one electron at once, but there the charge +1 lies 0.01 eV higher, so near that a negative U isn't shown. (0/−2) lies 3.41 eV above the valence-band top and 0.29 eV below the conduction-band bottom. It takes more than one electron at once (negative U), and there the charge −1 lies 0.59 eV higher.", "Counting from the valence-band top, the study from r²SCAN's energies, in the same gap, has (+2/+1) at 0.40 eV; (+1/0) at 0.60 eV; (0/−2) at 3.43 eV.", "At a charge of −2, it has 3 Be at 1.95 to 1.99 Å. At a charge of 0, it has 2 Be at 1.98 to 2.09 Å and 1 S at 2.00 Å, and one S atom has moved 1.0 Å away from it. At a charge of +2, it has 1 Be at 1.96 Å and 2 Se at 2.21 Å, and one Be atom has moved 0.9 Å away from it.", "That near the conduction-band bottom, and at so high a charge, (0/−2) may not lie in the gap at all, given the error of the correction for the cell's size.", "HSE06 often makes so wide a gap too narrow, by a few tenths of an eV or, in the widest, by over 2 eV, so levels may lie further from one edge or both than is given, and one just inside the true gap may be missed."], "on_the_method": {"known_error": "This sort of defect wasn't checked systematically, but donors' levels deeper than 0.1 eV were 0.3 eV from measured ones on average, and anion vacancies' 0.5 eV."}}, "run_times": {"this_property": ["Our DFT code, r²SCAN single point (8 atoms, 75 k-points): 5 s on 4 vCPUs (Intel Xeon).", "Our DFT code, HSE06 single point with band energies (8 atoms, 75 k-points, bands at 1 k-point): 10 s on 16 vCPUs (AMD EPYC).", "Our DFT code, r²SCAN single point with band energies (8 atoms, 147 k-points, bands at 4 k-points): 6 s on 4 vCPUs (Intel Xeon).", "Our DFT code, r²SCAN DFPT Γ-point phonons, permittivity and Born charges with their ground state (8 atoms, 75 k-points, further k-points of its own for the field's response): 25 s on 4 vCPUs (AMD EPYC).", "pydefect, finite-size charge corrections, 29 runs: 2 to 4 s each on 4 vCPUs, summing to 71 s.", "Its runs, timed or not, include those on the perfect crystal, and the semilocal search for the defect's structures."]}}